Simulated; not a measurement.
{"formula": "C11H19Cl2FeN2PS", "space_group": "P-1", "property": "relaxed structure and formation energy", "method": {"name": "r²SCAN+rVV10", "program": "dft", "known_error": "On molecular and organic crystals with hydrogen in our tests, none with a Hubbard U, it put 14 formation energies 0.1 eV per atom below their measured enthalpies, and made volumes 5% too small, on average. Its competing phases and elements may have used any of our builds. Put on one zero, their energies agreed within 0.13 meV per atom in nine of ten, but about one magnetic run in fifty ended in another state."}, "notes": ["DFT took every step of the relaxation. No distortion of lower symmetry was looked for, except any that an order of spins or orbitals brings, so the crystal may be unstable against one.", "The hull is built from a list of measured and predicted phases of these elements, in the same method. Most of those were relaxed by a learned potential and then loosely by DFT, which in a few left the potential's cell as it was.", "In our tests the cohesive energies of 22 transition metals missed by 0.4 eV per atom on average, and a compound carries its elements' errors in proportion.", "The formation energy leaves out zero-point energy, which matters with so much hydrogen, and in our tests those of compounds rich in N–H bonds lay 0.06 to 0.19 eV per atom below their measured enthalpies.", "The cohesive energy is relative to free atoms, and not to free molecules.", "An organic compound can lie far above the hull and still keep, since its bonds change only over high barriers.", "The groups are judged by their atoms' distances, and leave out bonds to metals.", "A label such as N1 counts that element's sites, in the structure's order.", "Our list of phases has no other structure of this formula, so none was compared.", "Without a U, the gap in r²SCAN+rVV10 of a compound with moments on an open d shell can be several times too narrow.", "r²SCAN+rVV10 can choose the wrong magnetic order, or give one to a crystal that really has none."], "caution": "Some of these results are doubtful; see the notes after them.", "values": {"formation_energy_eV_per_atom": -0.241, "energy_above_hull_meV_per_atom": 127, "cohesive_energy_eV_per_atom": 4.38, "band_gap_eV": 1.17, "gap_is_direct": true, "least_direct_gap_eV": 1.17, "density_g_per_cm3": 1.59, "volume_Å3_per_atom": 10.39, "magnetic_order": "ferromagnetic", "kind_of_order_is_decided_in_this_method": false, "net_moment_μB_per_formula_unit": 4.0, "covalent_groups_of_non_metals_per_formula_unit": {"C11H19N2PS": 1}, "dimensions_of_bonding": 0, "is_polar": false, "nearest_neighbours_Å": {"N–H": 1.03, "H–C": 1.08, "N–C": 1.34, "N–P": 1.68, "P–S": 2.0, "N–Fe": 2.1, "Fe–Cl": 2.23, "H–Cl": 2.23}, "neighbours": {"N1": "1 H at 1.03 Å, 1 C at 1.39 Å and 1 P at 1.68 Å (C–N–P 129°)", "N2": "2 C at 1.34 and 1.35 Å (118° apart) and 1 Fe at 2.10 Å", "H1": "1 N at 1.03 Å, facing 1 Cl at 2.23 Å (N–H···Cl 170°)", "H2, H3, H4, H5, H6, H7, H8, H9, H10, H11, H12, H13, H14, H15, H16, H17, H18 and H19": "1 C at 1.08 to 1.10 Å", "Fe": "1 N at 2.10 Å, 2 Cl at 2.23 and 2.27 Å and 1 S at 2.33 Å [FeNCl₂S tetrahedron, angles 100 to 118°]", "C1, C3 and C8": "1 H at 1.08 Å and 2 C at 1.38 to 1.40 Å (C–C–C 118 to 119°)", "C2, C6, C7 and C11": "3 H at 1.09 Å and 1 C at 1.53 Å", "C4 and C9": "1 H at 1.09 to 1.10 Å, 2 C at 1.53 Å (C–C–C 110 to 111°) and 1 P at 1.82 to 1.83 Å", "C5": "2 N at 1.34 and 1.39 Å and 1 C at 1.40 Å", "C10": "1 H at 1.08 Å, 1 N at 1.35 Å and 1 C at 1.38 Å (N–C–C 124°)", "P": "1 N at 1.68 Å, 2 C at 1.82 and 1.83 Å and 1 S at 2.00 Å", "S": "1 P at 2.00 Å and 1 Fe at 2.33 Å (P–S–Fe 99°)", "Cl1": "1 H at 2.23 Å (bonded to another atom) and 1 Fe at 2.27 Å", "Cl2": "1 Fe at 2.23 Å"}, "lowest_mixture_of_other_formulas": [{"formula": "CH4", "space_group": "I-43m", "share_of_atoms": 0.372, "formation_energy_eV_per_atom": -0.258, "structure_is_from": "the Materials Project"}, {"formula": "NH4Cl", "space_group": "P-43m", "share_of_atoms": 0.324, "formation_energy_eV_per_atom": -0.706, "structure_is_from": "the Materials Project"}, {"formula": "C", "share_of_atoms": 0.223}, {"formula": "FePS", "space_group": "P2_1/c", "share_of_atoms": 0.081, "formation_energy_eV_per_atom": -0.538, "structure_is_from": "our own calculations"}], "energy_above_that_mixture_meV_per_atom": 127}, "structure": {"cell": {"a": 8.198, "b": 10.02, "c": 10.067, "alpha": 85.21, "beta": 69.88, "gamma": 82.39}, "sites": [["N", "2i", 0.0865, 0.2989, 0.2873], ["N", "2i", 0.2828, 0.4201, 0.3398], ["H", "2i", 0.038, 0.6917, 0.7166], ["H", "2i", 0.0284, 0.8726, 0.8665], ["H", "2i", 0.0366, 0.2555, 0.6356], ["H", "2i", 0.0205, 0.9624, 0.3894], ["H", "2i", 0.0485, 0.8779, 0.099], ["H", "2i", 0.1086, 0.4701, 0.6925], ["H", "2i", 0.0644, 0.2814, 0.9684], ["H", "2i", 0.1271, 0.8903, 0.6021], ["H", "2i", 0.1316, 0.4226, 0.0214], ["H", "2i", 0.158, 0.0359, 0.6723], ["H", "2i", 0.2198, 0.968, 0.9876], ["H", "2i", 0.2393, 0.3627, 0.8498], ["H", "2i", 0.2552, 0.7489, 0.4008], ["H", "2i", 0.2367, 0.883, 0.1444], ["H", "2i", 0.3643, 0.1537, 0.9436], ["H", "2i", 0.4228, 0.4113, 0.0567], ["H", "2i", 0.4465, 0.5357, 0.3854], ["H", "2i", 0.4336, 0.7393, 0.9674], ["H", "2i", 0.4718, 0.6492, 0.1148], ["Fe", "2i", 0.4577, 0.2549, 0.3644], ["C", "2i", 0.0137, 0.5355, 0.3246], ["C", "2i", 0.0586, 0.9765, 0.6658], ["C", "2i", 0.0555, 0.6549, 0.3561], ["C", "2i", 0.0548, 0.0652, 0.185], ["C", "2i", 0.1314, 0.419, 0.3162], ["C", "2i", 0.1466, 0.9422, 0.0978], ["C", "2i", 0.1778, 0.3316, 0.9604], ["C", "2i", 0.2141, 0.6576, 0.378], ["C", "2i", 0.3147, 0.2423, 0.0091], ["C", "2i", 0.3219, 0.5386, 0.3692], ["C", "2i", 0.4676, 0.3202, 0.9962], ["P", "2i", 0.2159, 0.1727, 0.1888], ["S", "2i", 0.3894, 0.0731, 0.2705], ["Cl", "2i", 0.2858, 0.6663, 0.766], ["Cl", "2i", 0.3976, 0.2266, 0.5981]], "relaxed_in": "r²SCAN+rVV10", "before_relaxation": {"source": "a measured one from the Crystallography Open Database", "space_group": "P-1", "cell": {"a": 8.267, "b": 10.13, "c": 10.342, "alpha": 85.64, "beta": 69.48, "gamma": 82.18}, "sites": [["N", "2i", 0.0926, 0.3002, 0.2801], ["N", "2i", 0.2849, 0.4195, 0.3367], ["H", "2i", 0.007, 0.6908, 0.7165], ["H", "2i", 0.0163, 0.8833, 0.8617], ["H", "2i", 0.0255, 0.2691, 0.6321], ["H", "2i", 0.0305, 0.9712, 0.3739], ["H", "2i", 0.0738, 0.8851, 0.0966], ["H", "2i", 0.0899, 0.4689, 0.6921], ["H", "2i", 0.0989, 0.2535, 0.9544], ["H", "2i", 0.1032, 0.8968, 0.6171], ["H", "2i", 0.122, 0.39, 0.0109], ["H", "2i", 0.1329, 0.0304, 0.6747], ["H", "2i", 0.2179, 0.9745, 0.9998], ["H", "2i", 0.2388, 0.346, 0.8576], ["H", "2i", 0.242, 0.7352, 0.4025], ["H", "2i", 0.2439, 0.897, 0.1331], ["H", "2i", 0.3794, 0.1615, 0.9477], ["H", "2i", 0.4041, 0.4113, 0.0468], ["H", "2i", 0.428, 0.5393, 0.3829], ["H", "2i", 0.4574, 0.7174, 0.9613], ["H", "2i", 0.4785, 0.6487, 0.1], ["Fe", "2i", 0.4632, 0.2564, 0.3606], ["C", "2i", 0.0158, 0.5344, 0.324], ["C", "2i", 0.0452, 0.9763, 0.6706], ["C", "2i", 0.0542, 0.6522, 0.3587], ["C", "2i", 0.064, 0.066, 0.1827], ["C", "2i", 0.135, 0.4193, 0.3127], ["C", "2i", 0.1584, 0.9447, 0.0952], ["C", "2i", 0.1827, 0.314, 0.9527], ["C", "2i", 0.2116, 0.6549, 0.3802], ["C", "2i", 0.3212, 0.2393, 0.0077], ["C", "2i", 0.3211, 0.5376, 0.3683], ["C", "2i", 0.4598, 0.3292, 0.9974], ["P", "2i", 0.2218, 0.1748, 0.184], ["S", "2i", 0.3948, 0.077, 0.2618], ["Cl", "2i", 0.28, 0.6653, 0.769], ["Cl", "2i", 0.4032, 0.2249, 0.5898]]}}, "measured": ["Measured at 100 K: a = 8.267 Å, b = 10.130 Å, c = 10.342 Å, α = 85.64°, β = 69.48° and γ = 82.18° (Holzhacker et al., Organometallics, 2011; COD 4065318). The relaxed volume is 4.3% smaller. In the measured cell, the relaxed fractional coordinates put every atom but H within 0.20 Å of its measured place, and every H within 0.39 Å. A measured place of H is often rough, above all where it was found with X-rays, which hardly see H and put it too near the atom that it is bonded to."], "notes_on_the_results": {"notes": ["The lowest orders that were compared lie within 1 meV per magnetic atom of each other, so in this method the crystal would order only below about 10 K, if at all, unless other pairs of spins couple more strongly.", "The strongest bonds, judged by their lengths, form separate FeC₁₁PN₂H₁₉SCl₂ groups, and the shortest contact between those is H–H at 2.21 Å. Between atoms other than H it is C–C at 3.19 Å.", "Started from a learned potential's guess instead, DFT ends with 54 of the 74 atoms over 0.15 Å from the places that are given, by up to 1.51 Å for H, in a cell that is strained by up to 6%. That is 15 meV lower for all 74 atoms together, though on another k-mesh.", "The formation energy is relative to N₂ molecules, H₂ molecules, ferromagnetic bcc Fe, graphite, black P (measured enthalpies usually start from red P or else from white P, which lies higher), orthorhombic S₈ and Cl₂ molecules.", "The magnetic order is undecided, since the lowest states are too close to rank with confidence.", "The band gap is direct, at the zone-boundary point k = (0.5, 0.5, 0.5). Both edges of the gap belong to the minority spin. The conduction bands are as low at the zone-boundary point k = (0.5, 0, 0.5), to within 0.01 eV. Here k is in the reciprocal axes of the conventional cell."]}, "run_times": {"relaxation_and_ground_state": ["The learned potential PET-OMat, first guess at the structure, which DFT may not use (74 atoms): 33 s on 4 vCPUs (Intel Xeon).", "r²SCAN+rVV10 single point, 46 runs: from 9 s (74 atoms, 12 k-points, light settings) to 38 s (74 atoms, 12 k-points, spin-polarised, light settings) on 16 vCPUs, summing to 18 min.", "r²SCAN+rVV10 relaxation, 8 runs (74 atoms, spin-polarised): from 39 s (12 k-points, 2 steps) to 4.2 min (60 k-points, 2 steps) on 16 vCPUs (Intel Xeon), summing to 16 min.", "r²SCAN+rVV10 single point with band energies, 2 runs (74 atoms, 60 k-points, spin-polarised): 1.9 min (bands at 30 k-points) and 2.6 min (bands at 72 k-points) on 16 vCPUs (Intel Xeon).", "Together these used 10 vCPU-hours."]}}